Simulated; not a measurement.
{"formula": "Pd5InSe", "space_group": "P4/mmm", "property": "barrier to an atom's migration", "of": {"atom": "Se", "mechanism": "interstitial", "path": "the easiest"}, "method": {"name": "r²SCAN in a supercell, on paths from nudged elastic bands in the learned potential PET-MAD", "program": "The DFT code, with UPET 0.3.1 and ASE 3.30 for the paths", "known_error": ""}, "notes": ["The barrier is the least energy, above the lowest form of one isolated interstitial, at which the hops that were found join into an endless path. The energy to make the interstitial, its binding to other defects, and zero-point motion are left out.", "The supercell has 56 atoms and repeats every 10.7 Å, with the crystal's lattice held. The interstitial is neutral, since the crystal is a metal.", "The potential's own figures and the hops' lengths come from structures that the learned potential PET-MAD relaxed and DFT didn't. The potential was trained on r²SCAN.", "Within one search, any second potential only recalculates the energies, with no atom moved, and its figures aren't given here.", "The search follows a limited number of forms and hops, and can miss a lower path.", "Fixed settings of the search for hops, unless a run says otherwise: BFGS relaxes the defect's forms to 0.015 eV/Å or for 150 steps, whichever comes first. Each hop is first relaxed halfway along, in up to 5 of the roomiest ways past the atoms in between. Only hops that may bear on a barrier, and a few more, get a band, by one of those ways. Another way gets one only if its middle lies below that band's top, so a lower way can be missed. A band starts with 5 to 9 images between its ends, and has springs of 1 eV/Å² and the improved tangent. FIRE moves it to 0.3 eV/Å or for 25 steps, and then, with its top image climbing and looser limits for the others, to 0.04 eV/Å or for 80 steps. A band that passes a resting place is split there. A top image that hasn't settled is then moved on its own, by BFGS. A hop is given up if its ends relax to other places, if over 0.12 eV/Å is left on its top image, or if an atom jumps over 2.2 Å between images. In a larger cell BFGS relaxes each form and saddle to 0.01 eV/Å or for 110 steps, with a saddle kept from moving along its unstable mode, or along its band if none is found. It counts as lost there if its fastest atom's distance to one of its 4 nearest neighbours changes by over 0.3 Å. Any band still running 120 minutes into the search is stopped, and so is any relaxation at 180 minutes.", "Fixed settings of the denser bands in PET-MAD: up to 12 hops that still have no saddle, and may decide the easiest path or the barrier that was asked for, get such bands from two starts, and keep the lower. Those have 7 to 35 images between their ends, whatever number the run has set, and springs of 5 eV/Å². FIRE moves them whole for up to 250 steps, and only then do their top images climb, by BFGS. They are given up 220 minutes into the search, and in this potential the search's other two limits on time are 180 minutes longer than usual.", "Fixed settings of DFT's correction of a hop: it takes up to 10 quasi-Newton steps, which start from the potential's force constants and move no atom over 0.2 Å. They end once the next is predicted to change the energy by under 0.02 eV, or 0.06 after the last that is allowed, and that change is added. A saddle whose first forces reach 0.15 eV/Å (rms) is also tested by a step off it, if any step is left."], "caution": "Some of these results are doubtful; see the notes after them.", "values": {"barrier_eV": 1.4, "path_crosses_the_crystal": "in the ab plane", "hops_calculated_in_DFT": [{"between": "two like interstitial sites", "atoms_move_by_Å": [2.86, 2.86], "saddle_above_the_lowest_form_eV": 1.4}], "neighbours_of_the_atom_that_moves_farthest": {"at_the_limiting_saddle": "4 Pd at 2.38 Å and 1 Se at 2.33 Å", "nearest_other_atom_there": "Se at 3.36 Å", "nearest_Pd_there_had_they_not_moved": "2.14 Å", "nearest_Pd_when_it_is_on_its_lattice_site": "8 at 2.56 Å"}, "by_the_learned_potential_alone": {"barrier_without_size_correction_eV": null, "energies_along_the_limiting_hop_without_size_correction_eV": [0.0, 0.33, 0.9, 1.05, 1.06, 1.04, 0.9, 0.32, 0.0], "limiting_hop_bows_by_Å": 0.0}}, "structure": {"cell": {"a": 4.048, "c": 7.064}, "sites": [["Pd", "1a", 0, 0, 0], ["Pd", "4i", 0, 0.5, 0.2788], ["In", "1c", 0.5, 0.5, 0], ["Se", "1b", 0, 0, 0.5]], "relaxed_in": "r²SCAN", "starting_structure": "a calculated one from the Materials Project"}, "ground_state": {"method": "r²SCAN", "program": "dft", "energy_above_hull_meV_per_atom": 1, "magnetic_order": "none"}, "notes_on_the_results": {"notes": ["As the potential relaxes it in this supercell, without DFT, the interstitial is at (0.50, 0.50, 0.50), with 8 Pd at 2.61 Å, 2 In at 3.51 to 3.55 Å and 4 Se at 3.08 Å.", "The barrier isn't corrected for the strain between the defect and its periodic copies, which is often worth 0.1 eV. The potential's correction, from a cell of 224 atoms (16.2 Å), wasn't applied, since its energies shift there against each other by up to 0.38 eV, which is more than strain would explain, so the cell's size may matter more than usual. With the larger cell's energies, the potential's own barrier would go from 1.06 to 0.68 eV. No elastic band was run there, and its forms and saddles were only relaxed again, so one of them may have turned into another.", "On the potential's interstitial and saddle, r²SCAN found forces of 0.10 eV/Å (rms). Relaxing them in r²SCAN moved atoms by up to 0.06 Å. That took 1 step for the interstitial and 1 step for the saddle.", "Of 3 candidate hops, the potential has a finished band for 2. With no correction for the cell's size, it has the limiting hop's top at 1.06 eV. The lowest hop that this calculation left to the potential is one in which 2 atoms move, but not in step, by 2.86 and 2.86 Å, with its top at 1.79 eV. Those with no finished band include one of 4.05 Å along a, whose roughly relaxed middle lies at 2.57 eV.", "No barrier is given for all three directions, since DFT didn't settle the interstitial in 10 steps from the learned potential's structure.", "The potential's own barrier has no value, since the top of a hop that may decide the barrier changes from 1.06 to 0.68 eV between supercells of 56 and 224 atoms. Taken as they stand, its energies give 1.06 eV in this supercell."]}, "run_times": {"this_property": ["The learned potential PET-MAD, relaxations and nudged elastic bands for an interstitial's hops, then single points of the smaller cell in PET-OMat (57 atoms, at least 2 paths, minima and saddles relaxed again with 225 atoms): 6.2 min on 16 vCPUs (AMD EPYC).", "The learned potential PET-MAD, finite-difference Hessian to precondition DFT's steps, 2 runs (57 atoms): 64 to 65 s each on 4 vCPUs (AMD EPYC).", "r²SCAN single point, 4 runs (57 atoms, 75 k-points): 47 to 69 s each on 16 vCPUs (AMD EPYC), summing to 3.7 min.", "Together these used 2.8 vCPU-hours."]}}